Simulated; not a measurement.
{"formula": "NaTmGeO4", "space_group": "Pnma", "property": "elastic stiffness", "method": {"name": "r²SCAN, from the stresses under strains of about 1% with the atoms relaxed, at 0 K", "program": "our DFT code", "known_error": "In our tests of r²SCAN on semiconductors and insulators without moments, the bulk modulus was typically 6% from the measured one (167 crystals), and the shear modulus 4%, mostly too high (57)."}, "notes": ["The constants are the independent ones, in Voigt's notation, with x along a and y in the plane of a and b.", "The first three moduli are a polycrystal's, as Hill's means of Reuss's and Voigt's bounds, and they give the sound speeds and the Debye temperature. The hydrostatic bulk modulus is a single crystal's, in the limit of zero pressure. The minimum conductivity is Cahill's estimate of what vibrations alone would carry in the same solid fully disordered, at high temperature, and isn't the crystal's.", "An elastically stable crystal can still have unstable vibrations.", "With 4f held in the core, any softening from those electrons' order or their response to a strain is left out. In our tests on 19 such crystals of trivalent lanthanides, eight of them elements, the bulk modulus was typically 4% from the measured one.", "The remaining notes are on the crystal's structure and ground state.", "Tm is calculated as trivalent, with its 4f electrons held in the core, so their moment and levels are left out. Its PAW file is pslibrary's, regenerated with an added f projector that was set by agreement with VASP.", "Tm's empty 4f level may really lie below the conduction band, and narrow the gap.", "The gap in r²SCAN is usually too narrow, unless a real 4f level lies inside it."], "values": {"bulk_modulus_GPa": 103, "shear_modulus_GPa": 53.8, "young_modulus_GPa": 137, "poisson_ratio": 0.28, "elastically_stable": true, "elastic_constants_GPa": {"C11": 182, "C12": 65.6, "C13": 76.7, "C22": 164, "C23": 60.2, "C33": 181, "C44": 48.3, "C55": 57.1, "C66": 55.8}, "density_g_per_cm3": 5.83, "hydrostatic_bulk_modulus_GPa": 103, "bulk_modulus_bounds_GPa": [103, 104], "shear_modulus_bounds_GPa": [53.6, 53.9], "universal_anisotropy_index": 0.03, "bulk_over_shear_modulus": 1.92, "young_moduli_along_x_y_z_GPa": [139, 133, 141], "linear_compressibilities_along_x_y_z_per_TPa": [2.82, 3.84, 3.05], "longitudinal_sound_speed_km_per_s": 5.48, "transverse_sound_speed_km_per_s": 3.04, "mean_sound_speed_km_per_s": 3.38, "debye_temperature_K": 424, "minimum_lattice_thermal_conductivity_W_per_m_K": 1.1}, "structure": {"cell": {"a": 11.272, "b": 6.344, "c": 5.231}, "sites": [["Na", "4a", 0, 0, 0], ["Tm", "4c", 0.2233, 0.25, 0.4951], ["Ge", "4c", 0.4022, 0.25, 0.0535], ["O", "4c", 0.0468, 0.25, 0.3279], ["O", "4c", 0.3888, 0.25, 0.7248], ["O", "8d", 0.1752, 0.5402, 0.7091]], "relaxed_in": "r²SCAN", "starting_structure": "a calculated one from the Materials Project"}, "ground_state": {"method": "r²SCAN", "program": "our DFT code", "energy_above_hull_meV_per_atom": 0, "magnetic_order_without_4f_moments": "none"}, "run_times": {"this_property": ["Our DFT code, r²SCAN relaxation in a fixed cell for the elastic constants, 7 runs (28 atoms, 48 k-points): from 13 s (2 steps) to 26 s (5 steps) on 16 vCPUs (AMD EPYC), summing to 2.5 min."]}}